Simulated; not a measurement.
{"formula": "Rb2MnV2O7", "space_group": "P4_2/mnm", "property": "electric field gradients and quadrupole couplings", "method": {"name": "r²SCAN+U (U = 1.7 eV on Mn and 1 eV on V)", "program": "dft", "known_error": "In our tests on 74 crystals, none a known magnet or with a U, 83 quadrupole couplings lay typically 10% from the measured ones, but small ones can be far off, and in four salts with nearly degenerate d orbitals Fe's Mössbauer splittings were mostly 1.6 to 3 times too large."}, "notes": ["The gradients are for atoms at rest. Vzz is the tensor's principal value of largest size. A coupling is the size of eQVzz/h, for the isotope's tabulated quadrupole moment Q (Stone, IAEA, INDC(NDS)-0833, 2021). A site's number counts its element's sites in the structure's order.", "The gradients are those of the magnetic state, whose order, uneven filling of the orbitals or slight distortion can give a site a gradient or an asymmetry that the structure's symmetry forbids. Where it makes a site's atoms differ, the largest is given. An NQR line leaves out the hyperfine field of that order, which would split it.", "The remaining notes are on the crystal's structure and ground state.", "In our tests on oxides of divalent Mn or Ni, the gap in r²SCAN with a U was mostly too narrow, by up to 1.8 eV.", "r²SCAN+U can choose the wrong magnetic order, or give one to a crystal that really has none."], "caution": "Some of these results are doubtful; see the notes after them.", "values": {"sites": {"Rb1": {"Vzz_1e21_V_per_m2": -1.6, "asymmetry": 0.08, "isotope": "87Rb", "quadrupole_coupling_size_MHz": 5.18, "highest_NQR_line_MHz": 2.59}, "Rb2": {"Vzz_1e21_V_per_m2": 4.75, "asymmetry": 0.28, "isotope": "87Rb", "quadrupole_coupling_size_MHz": 15.3, "highest_NQR_line_MHz": 7.76}, "Mn": {"Vzz_1e21_V_per_m2": 3.39, "asymmetry": 0.0, "isotope": "55Mn", "quadrupole_coupling_size_MHz": 27.1, "highest_NQR_line_MHz": 8.12}, "V": {"Vzz_1e21_V_per_m2": 3.53, "asymmetry": 0.45, "Vzz_axis": "towards a neighbouring O", "isotope": "51V", "quadrupole_coupling_size_MHz": 4.43, "highest_NQR_line_MHz": 0.93}, "O1": {"Vzz_1e21_V_per_m2": 3.8, "asymmetry": 0.09, "isotope": "17O", "quadrupole_coupling_size_MHz": 2.35, "highest_NQR_line_MHz": 0.704}, "O2": {"Vzz_1e21_V_per_m2": 1.69, "asymmetry": 0.69, "isotope": "17O", "quadrupole_coupling_size_MHz": 1.05, "highest_NQR_line_MHz": 0.292}, "O3": {"Vzz_1e21_V_per_m2": 2.1, "asymmetry": 0.95, "isotope": "17O", "quadrupole_coupling_size_MHz": 1.3, "highest_NQR_line_MHz": 0.347}}}, "structure": {"cell": {"a": 8.587, "c": 11.852}, "sites": [["Rb", "4f", 0.1488, 0.1488, 0], ["Rb", "4g", 0.3204, 0.6796, 0], ["Mn", "4d", 0, 0.5, 0.25], ["V", "8j", 0.3606, 0.3606, 0.2149], ["O", "4e", 0, 0, 0.3375], ["O", "8j", 0.36, 0.36, 0.3539], ["O", "16k", 0.0869, 0.6833, 0.3386]], "relaxed_in": "r²SCAN+U (U = 1.7 eV on Mn and 1 eV on V)", "starting_structure": "a calculated one from the Materials Project"}, "ground_state": {"method": "r²SCAN+U", "program": "dft", "energy_above_hull_meV_per_atom": 0, "magnetic_order": "antiferromagnetic"}, "notes_on_the_results": {"notes": ["By Löwdin's projections, V's d orbitals hold 3.28 electrons, and dxy + dx²−y² − (dxz + dyz)/2 − dz² is +0.15, with z along the axis of Vzz. These counts move charge from anions to cations, so they compare only between sites with like neighbours, and to about 0.03 electron. A positive imbalance makes Vzz more positive, but uneven p orbitals, which aren't counted, often outweigh it.", "Where the asymmetry is near 1, Vzz's sign and axis say little."]}, "run_times": {"this_property": ["r²SCAN+U single point with electric field gradients (48 atoms, 54 k-points, spin-polarised): 1.8 min on 16 vCPUs (AMD EPYC).", "r²SCAN+U single point (48 atoms, 54 k-points, spin-polarised): 2.1 min on 16 vCPUs (AMD EPYC).", "Together these used 63 vCPU-minutes."]}}